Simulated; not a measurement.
{"formula": "CeTa3O9", "space_group": "C2/m", "property": "band gap and magnetic moments under pressure", "method": {"name": "r²SCAN+U (U = 1 eV on Ce), from cells of slightly less and more volume with the shape and atoms relaxed, at 0 K", "program": "dft", "known_error": "In our tests of r²SCAN on nine mostly stiff crystals without moments, the gap's dE/d ln V was on average 1.0 eV from the measured one and its dE/dP 7 meV per GPa, though a soft crystal's error per GPa can be many times that, and those tests say nothing of a magnet's slopes."}, "notes": ["The slopes leave out spin–orbit coupling, which can change them.", "The remaining notes are on the crystal's structure and ground state.", "A real form can lie above another if it is made at high pressure or temperature. DFT can also misrank two forms, as r²SCAN puts rutile above anatase, and hcp Co above bcc.", "In our tests on UO₂, CeO₂ and CeF₃, the gap in r²SCAN+U was about 1 to 3 eV too narrow (against the measured gaps in Chen and Kaltsoyannis, J. Phys. Chem. C 126, 11426, 2022; Lukens et al., Chemical Science, 2023; and Itoh et al., Journal of Luminescence, 2009).", "r²SCAN+U can choose the wrong magnetic order, or give one to a crystal that really has none."], "caution": "The crystal's structure or ground state is in some doubt; see the notes after the results.", "structure": {"cell": {"a": 12.444, "b": 7.642, "c": 6.598, "beta": 93.45}, "sites": [["Ce", "4i", 0.2402, 0, 0.5472], ["Ta", "4e", 0.25, 0.25, 0], ["Ta", "8j", 0.0319, 0.2491, 0.2623], ["O", "4i", 0.0376, 0, 0.2285], ["O", "4i", 0.2318, 0, 0.9254], ["O", "4i", 0.4331, 0, 0.7064], ["O", "8j", 0.0912, 0.2324, 0.5653], ["O", "8j", 0.0918, 0.2819, 0.9515], ["O", "8j", 0.2054, 0.2154, 0.2765]], "relaxed_in": "r²SCAN+U (U = 1 eV on Ce)", "starting_structure": "a measured one from the Crystallography Open Database"}, "values": {"gap_slope_with_pressure_meV_per_GPa": -28.5, "gap_slope_with_log_volume_eV": 5.71, "least_direct_gap_slope_with_log_volume_eV": 5.48, "log_moment_slope_with_log_volume": 0.1, "hydrostatic_bulk_modulus_GPa": 201}, "ground_state": {"method": "r²SCAN+U", "program": "dft", "energy_above_hull_meV_per_atom": 7, "band_gap_eV": 1.07, "band_gap_with_spin_orbit_eV": 1.01, "magnetic_order": "antiferromagnetic", "kind_of_order_is_decided_in_this_method": false}, "notes_on_the_results": {"notes": ["With 2% less and more volume (steps of 0.02 in ln V), and the shape and atoms relaxed, in the same magnetic order, the pressure changes by +4.13 and −3.89 GPa, which is a bulk modulus of 201 GPa. Each 1% of volume changes a by 0.35%, b by 0.34% and c by 0.30%, and the angles too.", "The r²SCAN+U gap changes by −111 meV when squeezed and by +118 meV when stretched, so dE/d ln V is 5.71 eV and dE/dP is −28.5 meV per GPa.", "The least direct gap changes by −106 meV when squeezed and by +114 meV when stretched, so its dE/d ln V is 5.48 eV and its dE/dP is −27.3 meV per GPa.", "The integral of the spin density's size, which is 0.08 μB per atom, changes by −0.20% when squeezed and by +0.18% when stretched, so d ln m/d ln V is 0.10.", "The remaining notes are on the crystal's structure and ground state.", "The crystal lies 7 meV per atom above another structure of this formula, one built by analogy with a form of NdTa₃O₉, in space group P2_1/m.", "The magnetic order is undecided, since the lowest states are too close to rank with confidence.", "The gap depends on the order: in r²SCAN+U and on the same k-points, another state, with a net moment of 1.0 μB per formula unit, has a gap that is 0.09 eV narrower."]}, "run_times": {"this_property": ["r²SCAN+U relaxation in a fixed cell, 9 runs (26 atoms, 120 k-points, spin-polarised): from 2.1 min (2 steps) to 8.9 min (7 steps) on 16 vCPUs (AMD EPYC), summing to 52 min.", "r²SCAN+U single point with band energies, 3 runs (26 atoms, 120 k-points, bands at 51 k-points, spin-polarised): 94 s to 2.0 min each on 16 vCPUs (AMD EPYC), summing to 5.6 min.", "Together these used 15 vCPU-hours."]}}